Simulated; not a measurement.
{"formula": "BaUI6", "space_group": "Cc", "property": "band gap", "method": {"name": "HSE06, without phonons or spin–orbit coupling", "program": "dft", "known_error": "We have no test on such magnets, and in our tests on four magnetic dioxides of actinides HSE06 missed the measured gap by 0.3 eV on average."}, "notes": ["The least direct gap is taken within one spin.", "Spin–orbit coupling, which is left out, splits a partly filled f shell, and may change this gap markedly.", "Coordinates of k are in the reciprocal axes of the conventional cell.", "The remaining notes are on the crystal's structure and ground state.", "A partly filled 5f shell has several states in r²SCAN, and a calculation can end in one that is up to 0.1 eV per atom above the lowest, with another gap and another ranking of the magnetic orders.", "The ground state's moments on uranium are the spins alone, without the orbital moments that spin–orbit coupling brings. The real moments on uranium, and their order, may be quite different, or they may vanish.", "r²SCAN puts the filled 5f levels of uranium too high and the empty ones too low, so the real gap may be much wider than r²SCAN's, as it was by 1.5 to 2 eV in our tests of three dioxides.", "r²SCAN+rVV10 can choose the wrong magnetic order, or give one to a crystal that really has none."], "caution": "Some of these results are doubtful; see the notes after them.", "structure": {"cell": {"a": 8.289, "b": 13.731, "c": 13.499, "beta": 102.4}, "sites": [["Ba", "4a", 0, 0.078, 0], ["U", "4a", 0.0277, 0.4174, 0.0713], ["I", "4a", 0.0802, 0.4114, 0.4431], ["I", "4a", 0.1848, 0.2891, 0.935], ["I", "4a", 0.1951, 0.1201, 0.433], ["I", "4a", 0.3766, 0.4421, 0.2054], ["I", "4a", 0.3652, 0.0607, 0.1838], ["I", "4a", 0.4428, 0.2538, 0.6857]], "relaxed_in": "r²SCAN+rVV10", "starting_structure": "a calculated one from the Materials Project"}, "values": {"band_gap_eV": 2.46, "gap_type": "between opposite spins", "valence_top_at": "Γ", "conduction_bottom_at": "zone-boundary point k = (0, 1, 0)", "least_direct_gap_eV": 2.5, "least_direct_gap_at": "Γ", "band_gap_with_spin_orbit_eV": null}, "ground_state": {"method": "r²SCAN+rVV10", "program": "dft", "energy_above_hull_meV_per_atom": 26, "band_gap_eV": 0.92, "band_gap_with_spin_orbit_eV": 0.81, "magnetic_order": "ferromagnetic", "kind_of_order_is_decided_in_this_method": false}, "notes_on_the_results": {"notes": ["The valence top is in the minority spin, and the conduction bottom in the other.", "HSE06's state is the lower of two that were found with the d or f orbitals filled differently, by 1 meV per atom.", "HSE06 with spin–orbit coupling isn't set up here for magnets. The change that the coupling makes in r²SCAN+rVV10 would leave a gap of 2.36 eV, but what it does to this partly filled shell there needn't hold in HSE06.", "The remaining notes are on the crystal's structure and ground state.", "The crystal's relaxation moved far from the starting structure.", "The crystal's strongest bonds, judged by their lengths, formed layers before its relaxation, and now form a three-dimensional network.", "The magnetic order is undecided, since the lowest states are too close to rank with confidence."]}, "run_times": {"this_property": ["HSE06 single point with band energies, 2 runs (16 atoms, 12 k-points, bands at 5 k-points, spin-polarised): 30 to 38 min each on 32 vCPUs (AMD EPYC).", "PBEsol+U single point, 2 runs (16 atoms, 4 k-points, spin-polarised): 28 s to 8.1 min each on 4 vCPUs (AMD EPYC).", "PBEsol+U search for the lowest filling of the orbitals (16 atoms, 4 k-points, spin-polarised, light settings): 7.6 min on 4 vCPUs (AMD EPYC).", "Together these used 37 vCPU-hours."]}}